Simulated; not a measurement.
{"material": "amorphous SiO₂/largely crystalline HfO₂ with an oxide layer of Eu", "family": "dipole layers between amorphous silica and largely crystalline hafnia", "design": {"dopant": "Eu", "codopant": null, "share": 50}, "added_cations_1e14_per_cm2": {"Eu": 7.26}, "method": "Learned potentials made this structure. NEP89 quenched the two films, and PET-MAD relaxed them, and then, with every mass set to 25 u, melted the middle of the stack at 5000 K, held it at 3200 K for 4.5 ps, cooled it to 1400 K in 9 ps and then to 100 K, and relaxed it. r²SCAN in VASP at 420 eV (PAW, Γ point, dipole correction) then relaxed it for up to 12 steps, towards 0.12 eV/Å. Atoms tagged 0 stayed where the potentials put them, and those tagged 2 moved as one body. A threshold shift is the vacuum step of a blank, which is the same stack with a layer of HfO₂, less this stack's. The learned potential is poor for open 4f shells, so it melted Y in place of Eu, and only the DFT relaxation tells the two apart. There Eu is trivalent, with its 4f electrons held in the core, so their levels are left out of the gap. Our DFT code has no PAW file of Eu, Gd or Yb with 4f in the core, so VASP calculated these cells. The undoped ones are our DFT code's.", "check_against_measurements": "This method missed its check: for six elements, differences between mean shifts were 0.32 V off, where 0.25 was allowed and predicting no change gives 0.44. That supports a large change's direction, and not its size. The other quantities are unchecked. No measured shift was compared for Eu.", "limits": "There is no silicon channel, gate metal or fixed charge, and the layer was put at the interface by hand. The potentials have no explicit long-range electrostatics. PET-MAD's energies favour large dipoles more than r²SCAN's do, so it probably exaggerates differences between layers. The slab's free faces can set its gap. The melt's height is fixed by an assumed volume for each oxide, which the added thickness mostly repeats.", "note": "This is one small glass. Its step scatters from glass to glass by 0.6 to 1.2 V, depending on the layer, so only the mean of many is a prediction. A state's shares are of its weight inside VASP's PAW spheres, and another division would give other shares.", "zero_of_the_shifts": "The blank only adds HfO₂ to HfO₂, which should shift nothing, yet its vacuum step lies 0.26 ± 0.05 V from that of the stack with no layer, for an unknown cause. So the zero of these shifts is unsure by about that much, and those from the blank were mostly more negative than the measured ones.", "threshold_shift_of_all_cells_V": {"mean": -0.406, "standard_error": 0.071, "cells": 128, "mean_from_the_stack_with_no_layer": -0.141}, "r2SCAN": {"vacuum_step_hafnia_less_silica_eV": -1.098, "slab_gap_eV": 3.703, "highest_filled_state_shares": {"Si": 0.0, "O": 0.75, "Hf": 0.01, "Eu": 0.24}, "lowest_empty_state_shares": {"Si": 0.0, "O": 0.15, "Hf": 0.8, "Eu": 0.05}, "threshold_shift_V": -0.923, "largest_force_left_eV_per_angstrom": 0.179, "dopants": {"Eu": {"effective_coordination_number": 4.95, "oxygen_bond_angstrom": 2.276, "share_of_its_oxygens_on_Si": 0.27, "share_of_its_oxygens_on_Hf": 0.69}}, "Si_O_Si_bridges": 45, "oxygens_on_one_Si": 6, "O_O_bonds": 0}, "structure_from_the_learned_potentials": {"cell_angstrom": [10.5, 10.5, 29.0], "elements": "Si O O Si O O Si O O O O O O O O O O O Si Si O Si O O O O Si Si O O Si O O Si Si O Si O Si Si O O O O Si Si O O O O O O O Si Si O O O Si Si Si O O Si O O O Si O O O Si O Hf Hf O Hf O O O Hf O O Hf O O O O O O Hf Hf Hf O O O O Hf O Hf Hf O O Hf Hf O O Hf O Hf Hf O Hf O Hf O Hf O O O O O Hf O O Hf O O O Hf O O O O O O O O O O O Hf O Hf O Eu O Eu O Eu O Eu O O Eu O O Eu Eu O O Eu O O", "tags": "11011001011100100110111101100100010001010000011110010010001101101000101011122212211221222112121122221112122112222112111122112212112121122122111211111111111111111111", "positions_angstrom": [[4.198, 9.903, 11.344], [3.554, 6.803, 9.558], [6.627, 9.704, 5.255], [9.178, 2.162, 11.697], [7.447, 5.936, 12.334], [6.718, 4.893, 7.449], [4.509, 2.993, 8.162], [5.9, 2.885, 8.974], [7.6, 8.615, 7.547], [2.982, 0.273, 11.998], [6.753, 5.272, 15.834], [10.123, 0.936, 12.226], [5.556, 5.339, 5.112], [1.045, 4.351, 5.772], [4.107, 9.839, 9.742], [8.348, 3.036, 8.112], [1.243, 9.675, 5.386], [7.269, 4.79, 10.034], [0.955, 6.148, 10.995], [0.204, 8.68, 6.162], [3.906, 8.348, 11.847], [7.186, 10.477, 11.192], [1.95, 2.284, 10.526], [0.021, 9.788, 10.287], [4.457, 6.346, 7.231], [7.742, 1.504, 11.224], [3.782, 6.824, 11.146], [7.862, 9.688, 6.332], [9.864, 2.401, 6.075], [1.171, 4.783, 10.145], [4.021, 10.445, 8.271], [7.293, 3.114, 5.664], [2.915, 6.08, 5.138], [0.862, 3.244, 9.769], [3.371, 5.82, 8.294], [4.822, 3.277, 6.582], [7.117, 3.914, 8.692], [9.035, 7.863, 9.482], [1.555, 5.878, 6.028], [6.668, 6.019, 10.939], [3.652, 4.265, 8.711], [3.831, 10.454, 5.151], [1.917, 5.953, 7.609], [3.85, 1.557, 8.361], [6.113, 4.17, 6.11], [2.597, 1.959, 11.991], [6.626, 7.342, 9.955], [10.223, 6.203, 11.942], [7.154, 9.892, 9.686], [1.891, 1.73, 6.004], [5.171, 9.845, 7.29], [3.985, 2.657, 12.388], [8.015, 0.734, 6.82], [0.844, 2.901, 6.508], [9.948, 9.894, 11.81], [9.223, 9.119, 5.654], [2.683, 10.059, 7.436], [0.941, 3.118, 8.122], [0.015, 8.483, 9.303], [7.558, 8.408, 9.143], [2.395, 0.167, 5.949], [2.394, 6.37, 11.883], [0.139, 8.908, 12.848], [8.362, 2.306, 6.641], [8.941, 3.009, 13.045], [4.749, 7.971, 5.232], [0.517, 7.113, 5.77], [4.431, 6.442, 5.617], [1.013, 7.388, 9.912], [0.293, 8.938, 7.769], [9.911, 2.866, 10.434], [5.069, 9.499, 5.691], [3.29, 7.18, 16.465], [8.943, 5.125, 16.689], [1.197, 0.137, 16.708], [3.801, 9.127, 22.069], [4.918, 7.379, 22.358], [6.283, 0.376, 23.83], [2.122, 0.143, 18.702], [3.799, 5.632, 22.07], [4.916, 0.378, 22.355], [2.309, 7.536, 19.599], [9.942, 0.726, 15.887], [7.582, 9.121, 23.459], [3.801, 2.13, 22.068], [10.288, 7.495, 20.19], [9.051, 5.625, 22.07], [6.327, 2.122, 21.872], [8.726, 0.372, 23.881], [5.788, 3.0, 15.007], [1.669, 5.979, 16.165], [2.333, 9.126, 23.463], [0.932, 5.81, 19.647], [3.477, 3.88, 23.882], [8.284, 7.166, 16.866], [0.251, 3.923, 20.13], [8.726, 3.87, 23.879], [4.916, 3.88, 22.356], [8.73, 7.374, 23.887], [7.578, 2.121, 23.456], [3.874, 7.025, 18.362], [0.831, 6.979, 14.731], [4.442, 2.79, 17.441], [2.33, 2.128, 23.458], [6.45, 5.583, 19.691], [1.034, 3.878, 23.832], [9.052, 9.121, 22.069], [1.193, 9.231, 19.719], [0.378, 4.273, 16.325], [10.17, 7.373, 22.361], [10.166, 3.873, 22.356], [1.081, 9.117, 21.878], [7.581, 5.622, 23.459], [0.118, 9.178, 17.979], [6.212, 9.051, 19.608], [3.482, 7.38, 23.889], [1.044, 1.983, 19.823], [7.533, 7.358, 19.704], [0.236, 2.019, 18.037], [5.121, 0.264, 20.138], [6.329, 9.12, 21.874], [6.289, 7.374, 23.832], [4.922, 2.155, 19.364], [7.716, 4.729, 18.394], [6.284, 3.876, 23.83], [2.33, 5.628, 23.462], [2.079, 9.602, 15.367], [1.077, 2.122, 21.874], [2.035, 1.81, 15.883], [6.251, 3.607, 16.895], [6.328, 5.623, 21.874], [5.258, 8.52, 17.931], [1.078, 5.622, 21.876], [5.286, 3.911, 20.245], [2.354, 5.38, 18.27], [3.476, 0.379, 23.88], [9.05, 2.121, 22.066], [5.052, 7.294, 20.204], [1.039, 7.373, 23.837], [1.035, 0.378, 23.831], [10.433, 0.32, 20.296], [9.038, 7.958, 18.472], [2.87, 2.593, 19.477], [10.166, 0.372, 22.356], [2.864, 4.547, 15.498], [9.07, 7.178, 13.531], [9.041, 5.293, 14.683], [3.657, 2.777, 14.531], [6.697, 2.089, 18.33], [7.31, 4.283, 13.873], [5.08, 5.908, 11.427], [10.478, 2.601, 14.785], [5.684, 10.363, 11.811], [10.368, 6.224, 17.935], [6.259, 7.381, 16.04], [8.33, 9.554, 11.934], [7.192, 7.945, 14.373], [8.672, 1.282, 17.666], [2.304, 3.299, 17.412], [8.295, 3.097, 16.309], [5.248, 5.586, 18.069], [2.025, 8.399, 13.695], [1.647, 2.338, 13.266], [7.871, 9.707, 18.574]]}, "structure_after_r2SCAN": {"cell_angstrom": [10.5, 10.5, 29.0], "elements": "Si O O Si O O Si O O O O O O O O O O O Si Si O Si O O O O Si Si O O Si O O Si Si O Si O Si Si O O O O Si Si O O O O O O O Si Si O O O Si Si Si O O Si O O O Si O O O Si O Hf Hf O Hf O O O Hf O O Hf O O O O O O Hf Hf Hf O O O O Hf O Hf Hf O O Hf Hf O O Hf O Hf Hf O Hf O Hf O Hf O O O O O Hf O O Hf O O O Hf O O O O O O O O O O O Hf O Hf O Eu O Eu O Eu O Eu O O Eu O O Eu Eu O O Eu O O", "tags": "11011001011100100110111101100100010001010000011110010010001101101000101011122212211221222112121122221112122112222112111122112212112121122122111211111111111111111111", "positions_angstrom": [[4.357, 9.928, 11.315], [3.618, 6.808, 9.544], [6.627, 9.704, 5.255], [9.326, 2.223, 11.656], [7.596, 6.127, 12.245], [6.718, 4.893, 7.449], [4.509, 2.993, 8.162], [5.898, 2.896, 8.983], [7.6, 8.615, 7.547], [3.131, 0.287, 11.977], [7.108, 5.408, 15.797], [10.307, 1.017, 12.137], [5.556, 5.339, 5.112], [1.045, 4.351, 5.772], [4.199, 9.844, 9.727], [8.348, 3.036, 8.112], [1.243, 9.675, 5.386], [7.314, 4.81, 10.018], [1.074, 6.174, 11.0], [0.204, 8.68, 6.162], [4.094, 8.365, 11.803], [7.339, 10.531, 11.19], [2.051, 2.279, 10.455], [0.131, 9.812, 10.232], [4.457, 6.346, 7.231], [7.88, 1.562, 11.221], [3.898, 6.84, 11.121], [7.862, 9.688, 6.332], [9.864, 2.401, 6.075], [1.31, 4.805, 10.154], [4.021, 10.445, 8.271], [7.293, 3.114, 5.664], [2.915, 6.08, 5.138], [0.965, 3.276, 9.75], [3.371, 5.82, 8.294], [4.822, 3.277, 6.582], [7.117, 3.914, 8.692], [9.083, 7.873, 9.497], [1.555, 5.878, 6.028], [6.756, 6.08, 10.896], [3.652, 4.265, 8.711], [3.831, 10.454, 5.151], [1.917, 5.953, 7.609], [3.85, 1.557, 8.361], [6.113, 4.17, 6.11], [2.772, 1.993, 11.891], [6.643, 7.38, 9.895], [10.352, 6.232, 11.954], [7.285, 9.932, 9.691], [1.891, 1.73, 6.004], [5.171, 9.845, 7.29], [4.202, 2.662, 12.175], [8.015, 0.734, 6.82], [0.844, 2.901, 6.508], [10.115, 9.976, 11.761], [9.223, 9.119, 5.654], [2.683, 10.059, 7.436], [0.941, 3.118, 8.122], [0.069, 8.477, 9.301], [7.615, 8.438, 9.138], [2.395, 0.167, 5.949], [2.512, 6.423, 11.87], [0.353, 9.032, 12.804], [8.362, 2.306, 6.641], [9.161, 3.088, 12.991], [4.749, 7.971, 5.232], [0.517, 7.113, 5.77], [4.431, 6.442, 5.617], [1.088, 7.395, 9.891], [0.293, 8.938, 7.769], [9.999, 2.939, 10.38], [5.069, 9.499, 5.691], [3.732, 7.369, 16.362], [9.307, 5.327, 16.619], [1.572, 0.35, 16.653], [4.256, 9.359, 21.97], [5.373, 7.61, 22.259], [6.738, 0.607, 23.731], [2.509, 0.3, 18.605], [4.254, 5.864, 21.97], [5.371, 0.609, 22.256], [2.666, 7.771, 19.511], [10.318, 0.872, 15.808], [8.036, 9.353, 23.36], [4.256, 2.361, 21.968], [10.675, 7.744, 20.106], [9.506, 5.856, 21.971], [6.782, 2.353, 21.773], [9.181, 0.603, 23.781], [6.143, 3.113, 14.938], [2.117, 6.157, 16.041], [2.788, 9.357, 23.363], [1.307, 6.056, 19.559], [3.932, 4.111, 23.783], [8.693, 7.373, 16.675], [0.691, 4.146, 20.036], [9.18, 4.102, 23.78], [5.37, 4.112, 22.256], [9.185, 7.605, 23.787], [8.033, 2.352, 23.357], [4.241, 7.286, 18.304], [1.138, 7.181, 14.732], [4.886, 2.985, 17.41], [2.785, 2.36, 23.358], [6.82, 5.796, 19.59], [1.489, 4.11, 23.732], [9.507, 9.353, 21.97], [1.532, 9.446, 19.634], [0.765, 4.547, 16.275], [10.625, 7.605, 22.262], [10.621, 4.104, 22.257], [1.536, 9.348, 21.779], [8.036, 5.854, 23.36], [0.448, 9.409, 17.9], [6.604, 9.257, 19.536], [3.937, 7.612, 23.789], [1.458, 2.212, 19.743], [7.909, 7.546, 19.556], [0.704, 2.228, 17.932], [5.561, 0.478, 20.074], [6.784, 9.351, 21.775], [6.744, 7.605, 23.733], [5.36, 2.36, 19.318], [8.062, 4.923, 18.295], [6.739, 4.108, 23.731], [2.785, 5.86, 23.362], [2.478, 9.814, 15.336], [1.532, 2.353, 21.775], [2.401, 2.001, 15.795], [6.687, 3.706, 16.796], [6.783, 5.855, 21.774], [5.581, 8.79, 17.894], [1.533, 5.854, 21.777], [5.703, 4.133, 20.156], [2.702, 5.66, 18.149], [3.931, 0.611, 23.781], [9.505, 2.352, 21.967], [5.446, 7.52, 20.128], [1.494, 7.604, 23.738], [1.49, 0.609, 23.732], [10.827, 0.569, 20.191], [9.405, 8.124, 18.342], [3.304, 2.723, 19.424], [10.621, 0.604, 22.257], [3.261, 4.746, 15.306], [9.294, 7.375, 13.558], [9.378, 5.381, 14.607], [3.996, 2.866, 14.375], [7.111, 2.259, 18.287], [7.571, 4.446, 13.756], [5.182, 5.912, 11.411], [10.747, 2.844, 14.748], [5.829, 10.405, 11.792], [10.641, 6.396, 17.949], [6.487, 7.546, 16.005], [8.503, 9.632, 11.93], [7.35, 8.135, 14.257], [9.089, 1.379, 17.649], [2.728, 3.512, 17.349], [8.708, 3.263, 16.257], [5.599, 5.868, 18.017], [2.322, 8.614, 13.632], [1.875, 2.433, 13.167], [8.227, 9.863, 18.48]]}, "run_times": ["melt and quench of 2 cells with the learned potential PET-MAD, 64 runs (164 atoms): 2,331 to 5,099 s each on 4 vCPUs (AMD EPYC, Intel Xeon).", "r²SCAN relaxation in VASP, 128 runs (164 atoms): 930 to 4,250 s each on 16 vCPUs (AMD EPYC, Intel Xeon).", "HSE06 single point in VASP, 4 runs (164 atoms): 1,273 to 1,551 s each on 16 vCPUs (AMD EPYC)."]}